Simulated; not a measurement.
{"formula": "MgV6O5F19", "space_group": "P1", "property": "band gap", "method": {"name": "HSE06, without phonons or spin–orbit coupling", "program": "dft", "known_error": "In our tests on seven magnetic oxides of Ti or V, HSE06's gap was 0.9 to 2.2 eV wider than the measured one."}, "notes": ["Whether the gap is direct is judged in the zone of the magnetic cell, which is twice as large as the crystal's primitive cell and folds its bands.", "Excitations within a partly filled d shell can absorb light far below this gap.", "The remaining notes are on the crystal's structure and ground state.", "r²SCAN+U+rVV10 can choose the wrong magnetic order, or give one to a crystal that really has none.", "A U can give moments to a compound with one d electron that really has none, as it does the metal SrVO₃, and VO₂, whose ions really pair."], "caution": "The crystal's structure or ground state is in some doubt; see the notes after the results.", "structure": {"cell": {"a": 5.367, "b": 5.298, "c": 13.321, "alpha": 78.28, "beta": 90.05, "gamma": 89.66}, "sites": [["Mg", "1a", 0.0123, 0.0062, -0.0171], ["V", "1a", 0.2468, 0.4666, 0.4823], ["V", "1a", 0.3241, 0.1655, 0.1629], ["V", "1a", 0.324, 0.8523, 0.802], ["V", "1a", 0.7289, 0.9395, 0.4804], ["V", "1a", 0.757, 0.6445, 0.1639], ["V", "1a", 0.7567, 0.371, 0.801], ["O", "1a", 0.5429, 0.9505, 0.158], ["O", "1a", 0.4784, 0.5762, 0.799], ["O", "1a", 0.4804, 0.4385, 0.1659], ["O", "1a", 0.5432, 0.065, 0.8044], ["O", "1a", 0.5568, 0.6986, 0.474], ["F", "1a", 0.0375, 0.7836, 0.475], ["F", "1a", -0.031, 0.3715, 0.1558], ["F", "1a", 0.0492, 0.1303, 0.8296], ["F", "1a", 0.2269, 0.0716, 0.2886], ["F", "1a", 0.2582, 0.7756, 0.942], ["F", "1a", 0.28, 0.4638, 0.6118], ["F", "1a", 0.252, 0.2416, 0.0234], ["F", "1a", 0.2197, 0.9409, 0.6769], ["F", "1a", 0.273, 0.5464, 0.3503], ["F", "1a", 0.4486, 0.1707, 0.4898], ["F", "1a", 0.7413, 0.1022, 0.3533], ["F", "1a", 0.7999, 0.3886, 0.6727], ["F", "1a", 0.7572, 0.7387, 0.0214], ["F", "1a", 0.7524, 0.2704, 0.9436], ["F", "1a", 0.7996, 0.6324, 0.292], ["F", "1a", 0.7484, 0.9209, 0.6117], ["F", "1a", 0.9634, 0.2803, 0.4883], ["F", "1a", 0.966, 0.6403, 0.8121], ["F", "1a", 1.0485, 0.883, 0.1358]], "relaxed_in": "r²SCAN+U+rVV10 (U = 1 eV on V)", "starting_structure": "a calculated one from the Materials Project"}, "values": {"band_gap_eV": 2.99, "gap_type": "indirect, but nearly direct", "least_direct_gap_eV": 3.01, "sizes_of_the_largest_moments_within_atomic_spheres_μB": {"V": 0.74}}, "ground_state": {"method": "r²SCAN+U+rVV10", "program": "dft", "energy_above_hull_meV_per_atom": 39, "band_gap_eV": 1.37, "magnetic_order": "antiferromagnetic"}, "notes_on_the_results": {"notes": ["The remaining notes are on the crystal's structure and ground state.", "The crystal's relaxation moved far from the starting structure."]}, "run_times": {"this_property": ["HSE06 single point with band energies (62 atoms, 8 k-points, bands at 7 k-points, spin-polarised): 3.6 min on 32 vCPUs (AMD EPYC)."]}}